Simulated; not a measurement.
{"formula": "VOF3", "space_group": "P2_1/c", "property": "orbital make-up of the electronic states", "method": {"name": "r²SCAN+rVV10, with Löwdin's projections of the states", "program": "our DFT code", "known_error": "In our tests on 61 crystals, our DFT code and VASP agreed within 0.05 eV on a centre and 1 point on a share nine times in ten, but another choice of orbitals often changes a share by 10 to 60% of itself, and typically moves a centre by 0.1 eV, or by 0.3 for an early metal's d and 0.7 for a metal's p."}, "notes": ["Our DFT code projects the states on free atoms' orbitals, made orthogonal by Löwdin's method, and our own script averages over energy, so counts and shares are approximate.", "A shell's centre is the mean energy of the middle 80% of its filled states, over all its element's atoms, and its marks are the means around their 10% and 90% points. Its count includes its share of the bonds, so a formally empty shell has one too.", "What a shell has below the lowest energy that is counted, as in the 2s bands of N, O and F, is left out, so its count can be short.", "Energies are from the valence-band top, and states are counted down to −12 eV. A shell may have gaps between its marks, so its centre is a mean and needn't be a level. Weight in a distant band can pull a mark far out, and the centre too.", "The shares of the highest filled and the lowest empty state are means over any states that are degenerate with them. Those within 0.3 eV can differ, since a flatter band nearby can outweigh that state.", "The rest of the states lies in shells that aren't named, such as most elements' outer s, or in no orbital, as between the atoms. Most metals' empty p shells aren't projected on, so their neighbours' counts and shares take in part of that weight.", "The remaining notes are on the crystal's structure and ground state.", "A crystal with this formula and space group has been made, but this one began from another, predicted structure, and needn't have the same arrangement of atoms.", "In our tests on thirteen oxides of pentavalent V, the gap in r²SCAN was from 13% narrower than the measured one to 30% wider, and more often wider."], "caution": "The crystal's structure or ground state is in some doubt; see the notes after the results.", "structure": {"cell": {"a": 4.445, "b": 4.615, "c": 12.295, "beta": 111.15}, "sites": [["V", "4e", 0.1979, 0.2038, 0.1772], ["O", "4e", 0.4583, 0.5513, 0.694], ["F", "4e", 0.067, 0.0791, 0.2975], ["F", "4e", 0.1521, 0.578, 0.4256], ["F", "4e", 0.2897, 0.0632, 0.584]], "relaxed_in": "r²SCAN+rVV10", "starting_structure": "a calculated one from the Materials Project"}, "values": {"filled_shells": {"V 3d": {"electrons_per_atom": 2.7, "centre_eV": -3.32, "lower_mark_eV": -4.5, "upper_mark_eV": -1.3}, "O 2p": {"electrons_per_atom": 4.5, "centre_eV": -1.83, "lower_mark_eV": -4.1, "upper_mark_eV": -0.3}, "F 2p": {"electrons_per_atom": 5.4, "centre_eV": -2.33, "lower_mark_eV": -4.1, "upper_mark_eV": -0.8}}, "shares_within_0.3_eV_of_the_valence_band_top_percent": {"O 2p": 56, "F 2p": 37, "V 3d": 7, "the rest": 1}, "shares_within_0.3_eV_of_the_conduction_band_bottom_percent": {"V 3d": 77, "F 2p": 19, "O 2p": 2, "the rest": 2}, "shares_of_the_highest_filled_state_percent": {"O 2p": 58, "F 2p": 34, "V 3d": 7, "the rest": 1}, "shares_of_the_lowest_empty_state_percent": {"V 3d": 79, "F 2p": 14, "O 2p": 5, "the rest": 2}}, "ground_state": {"method": "r²SCAN+rVV10", "program": "our DFT code", "energy_above_hull_meV_per_atom": 33, "magnetic_order": "none"}, "notes_on_the_results": {"notes": ["The remaining notes are on the crystal's structure and ground state.", "The crystal lies 33 meV per atom above another structure of this formula, one from our own calculations in space group P2_1/c too but with its atoms arranged differently."]}, "run_times": {"this_property": ["Our DFT code, r²SCAN+rVV10 single point with density of states (20 atoms, 108 k-points, 780-point k-mesh for the density of states): 28 s on 16 vCPUs (AMD EPYC)."]}}